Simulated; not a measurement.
{"material": "ScNiSi on 3C-SiC(001)", "family": "contacts to silicon carbide", "design": {"semiconductor": "3C-SiC", "face": "(001)", "contact": "ScNiSi"}, "name": "ScNiSi on 3C-SiC(001)", "semiconductor": "3C-SiC", "semiconductor_face": "(001)", "contact": "ScNiSi", "contact_structure": "relaxed from COD 1523283", "contact_space_group": "Pnma", "spin": "none, so any magnetic order is left out", "terminating_element": null, "segregated_element": null, "method": "Periodic cells of alternating semiconductor and contact, each with two interfaces and its own orientation of the contact, which takes the strain. The learned potential PET-MAD chose each cell's endings and arrangement. Our DFT code then relaxed all but the semiconductor's middle in r²SCAN (PAW, 480 eV). A barrier joins r²SCAN's Fermi level to the bulk's HSE06 band edges through the electrostatic potential in that middle, with spin–orbit coupling in the valence edge. It and the interface energy are means of the cell's two interfaces. The interface energy is against the bulk semiconductor and the strained contact, whose strain energy is the learned potential's, at the chemical potentials given, which are in the middle of any range that is left free, and against the pure element for any added atoms. That with no reservoir has each cell at the potentials that favour it least, of those that the two crystals allow. A relaxation has settled once its forces are under 0.12 eV/Å and the next step promises under 0.03 eV, or once they are under 0.35 eV/Å and two steps have gained under 0.03 eV.", "check_against_measurements": {"summary": "This method failed its comparison with measurements on such contacts. Against 8 published barriers of cleanly laid or reacted contacts on bare 6H-SiC, it was 0.39 eV off (root mean square), and 0.18 eV too high on average. Seven more, on oxygen-covered 3C-SiC, were 0.71 eV too low. Over all 15, the difference between two contacts was 0.51 eV off, which is worse than the 0.41 eV of predicting none, and had the right sign in only 12 of 23 pairs that differ by 0.2 eV or more. Most compounds, and interface energies, are unchecked. The calculated gaps are 0.11 to 0.14 eV under the measured ones in Hara's thesis (Kyoto University). So these values are this method's, and aren't known to be a real contact's.", "properties": {}}, "notes": ["with one cell, the barrier is that of the arrangement found, and another search could give a different one", "every interface is clean and at 0 K; the search lets the outer 3 to 4 Å of each crystal mix, which for a reactive metal can take up most or all of the contact, as that may be only 11 Å thick", "the search is short and can miss the lowest arrangement, and the barriers have no image lowering or band bending", "the k-mesh is shifted to leave out the zone's centre, so states at a band's very edge aren't sampled; a negative barrier means that the Fermi level lies in the band, and its size is rough", "VASP supplied the band edges' small steps from the k-mesh to the true extrema, and the spin–orbit shift"], "electron_barrier_eV": 0.37, "hole_barrier_eV": 1.85, "hse06_band_gap_eV": 2.22, "interface_energy_J_per_m2": 2.14, "interface_energy_with_no_reservoir_J_per_m2": 2.66, "values_are": "means over the cells", "cells_without_a_result": 0, "barrier_standard_error_eV": 0.27, "barrier_standard_error_is": "from the 0.27 eV by which such a contact's cells usually scatter", "chemical_potentials_against_the_elements_eV": {"Si": -0.36, "C": -0.36, "Sc": -1.2, "Ni": -1.2}, "cells": [{"contact_face": "(001)", "contact_strains_percent": [2.9, -4.0], "area_angstrom2": 75.8, "formula": "C81Ni22Sc24Si112", "electron_barrier_eV": 0.37, "hole_barrier_eV": 1.85, "interface_energy_J_per_m2": 2.14, "rough_electron_barriers_at_the_semiconductors_upper_and_lower_faces_from_the_field_in_its_middle_eV": [0.55, 0.2], "k_mesh": [4, 2, 1], "largest_force_eV_per_angstrom": 0.091, "relaxation_settled": true, "thickest_mixed_layer_angstrom": 0.0, "contact_atoms": 70, "contact_atoms_over_3.6_angstrom_from_the_semiconductors": 47, "structure_from_the_learned_potential": {"lattice_angstrom": [[6.157, 0.0, 0.0], [0.0, 12.314, 0.0], [-1.451, -4.305, 37.852]], "species": ["Ni", "Si", "Ni", "Si", "Si", "Ni", "Sc", "Sc", "Sc", "Sc", "Sc", "Sc", "Si", "Ni", "Si", "Si", "C", "Si", "Si", "Si", "Si", "Si", "Si", "Si", "Si", "C", "C", "C", "C", "C", "C", "C", "C", "Si", "Si", "Si", "Si", "Si", "Si", "Si", "Si", "C", "C", "C", "C", "C", "C", "C", "C", "Si", "Si", "Si", "Si", "Si", "Si", "Si", "Si", "C", "C", "C", "C", "C", "C", "C", "C", "Si", "Si", "Si", "Si", "Si", "Si", "Si", "Si", "C", "C", "C", "C", "C", "C", "C", "C", "Si", "Si", "Si", "Si", "Si", "Si", "Si", "Si", "C", "C", "C", "C", "C", "C", "C", "C", "Si", "Si", "Si", "Si", "Si", "Si", "Si", "Si", "C", "C", "C", "C", "C", "C", "C", "C", "Si", "Si", "Si", "Si", "Si", "Si", "Si", "Si", "C", "C", "C", "C", "C", "C", "C", "C", "Si", "Si", "Si", "Si", "Si", "Si", "Si", "Si", "C", "C", "C", "C", "C", "C", "C", "C", "Si", "Si", "Si", "Si", "Si", "Si", "Si", "Si", "C", "C", "C", "C", "C", "C", "C", "C", "Si", "Si", "Si", "Si", "Si", "Si", "Si", "Si", "C", "C", "C", "C", "C", "C", "C", "C", "Si", "Si", "Si", "Si", "Si", "Si", "Si", "Si", "Si", "Ni", "Ni", "Ni", "Si", "Si", "Sc", "Sc", "Sc", "Sc", "Sc", "Sc", "Si", "Si", "Si", "Ni", "Ni", "Ni", "Ni", "Ni", "Ni", "Si", "Si", "Si", "Sc", "Sc", "Sc", "Sc", "Sc", "Sc", "Si", "Si", "Si", "Ni", "Ni", "Ni", "Ni", "Ni", "Ni", "Si", "Si", "Si", "Sc", "Sc", "Sc", "Sc", "Sc", "Sc", "Si", "Si", "Si", "Ni", "Ni", "Ni"], "cartesian_positions_angstrom": [[4.079, 9.922, -16.528], [1.631, 5.801, -16.593], [4.076, 5.854, -16.544], [1.593, 9.909, -16.502], [1.593, 1.696, -16.442], [4.033, 1.82, -16.422], [5.956, 7.703, -15.749], [5.9, 3.845, -15.696], [5.887, 12.003, -15.476], [2.866, 7.835, -15.142], [2.792, 3.83, -15.107], [2.87, 11.904, -15.058], [4.747, 9.624, -14.326], [1.15, 9.677, -14.268], [4.546, 5.849, -14.237], [4.562, 2.054, -14.124], [4.618, 0.252, -13.543], [0.307, 3.04, -12.617], [2.885, 9.35, -12.628], [0.254, 6.15, -12.614], [0.042, 12.299, -12.528], [2.809, 6.132, -12.551], [2.842, 3.005, -12.475], [0.079, 9.276, -12.444], [3.141, 0.045, -12.395], [3.035, 7.741, -11.535], [0.028, 4.596, -11.514], [6.138, 7.682, -11.483], [3.059, 4.6, -11.456], [0.073, 1.53, -11.44], [3.067, 10.793, -11.403], [6.153, 10.806, -11.383], [3.065, 1.547, -11.333], [4.585, 7.695, -10.423], [4.632, 4.616, -10.419], [1.526, 7.714, -10.372], [4.66, 1.559, -10.342], [1.53, 4.607, -10.344], [4.611, 10.782, -10.317], [1.536, 10.795, -10.3], [1.539, 1.537, -10.27], [4.608, 6.16, -9.321], [1.533, 6.167, -9.289], [4.608, 9.218, -9.284], [4.638, 3.102, -9.278], [1.532, 9.234, -9.262], [4.624, 0.014, -9.248], [1.537, 3.092, -9.232], [1.539, 12.314, -9.207], [3.08, 6.158, -8.194], [6.144, 6.166, -8.196], [3.078, 9.228, -8.172], [3.094, 3.092, -8.169], [6.145, 9.227, -8.174], [6.156, 3.095, -8.155], [3.089, 0.008, -8.145], [6.152, 12.316, -8.14], [3.078, 7.69, -7.091], [3.082, 4.63, -7.089], [6.151, 7.692, -7.09], [6.153, 4.637, -7.086], [3.082, 10.769, -7.08], [3.085, 1.553, -7.075], [6.151, 10.765, -7.078], [-0.002, 1.55, -7.071], [1.537, 7.693, -5.996], [1.54, 4.626, -5.995], [4.615, 7.694, -5.992], [4.618, 4.627, -5.99], [1.539, 10.771, -5.99], [1.542, 1.547, -5.986], [4.616, 10.77, -5.984], [4.619, 1.546, -5.98], [1.54, 0.001, -4.904], [1.539, 3.086, -4.903], [1.539, 6.159, -4.903], [1.539, 9.233, -4.904], [4.617, 0.0, -4.9], [4.618, 3.086, -4.9], [4.617, 6.16, -4.9], [4.617, 9.232, -4.901], [3.079, 9.236, -3.81], [3.079, 0.0, -3.81], [3.079, 3.079, -3.81], [3.079, 6.157, -3.81], [6.157, 9.236, -3.81], [6.157, 0.0, -3.81], [6.157, 3.079, -3.81], [0.0, 6.157, -3.81], [3.079, 10.775, -2.721], [3.079, 1.539, -2.721], [3.079, 4.618, -2.721], [3.079, 7.696, -2.721], [6.157, 10.775, -2.721], [6.157, 1.539, -2.721], [6.157, 4.618, -2.721], [0.0, 7.696, -2.721], [4.618, 7.696, -1.633], [4.618, 10.775, -1.633], [4.618, 1.539, -1.633], [4.618, 4.618, -1.633], [1.539, 7.696, -1.633], [1.539, 10.775, -1.633], [1.539, 1.539, -1.633], [1.539, 4.618, -1.633], [4.618, 9.236, -0.544], [4.618, 0.0, -0.544], [4.618, 3.079, -0.544], [4.618, 6.157, -0.544], [1.539, 9.236, -0.544], [1.539, 0.0, -0.544], [1.539, 3.079, -0.544], [1.539, 6.157, -0.544], [0.0, 6.157, 0.544], [0.0, 9.236, 0.544], [0.0, 0.0, 0.544], [0.0, 3.079, 0.544], [3.079, 6.157, 0.544], [3.079, 9.236, 0.544], [3.079, 0.0, 0.544], [3.079, 3.079, 0.544], [0.0, 7.696, 1.633], [0.0, 10.775, 1.633], [0.0, 1.539, 1.633], [0.0, 4.618, 1.633], [3.079, 7.696, 1.633], [3.079, 10.775, 1.633], [3.079, 1.539, 1.633], [3.079, 4.618, 1.633], [1.539, 4.618, 2.721], [1.539, 7.696, 2.721], [1.539, 10.775, 2.721], [1.539, 1.539, 2.721], [4.618, 4.618, 2.721], [4.618, 7.696, 2.721], [4.618, 10.775, 2.721], [4.618, 1.539, 2.721], [1.539, 6.157, 3.81], [1.539, 9.236, 3.81], [1.539, 0.0, 3.81], [1.539, 3.079, 3.81], [4.618, 6.157, 3.81], [4.618, 9.236, 3.81], [4.618, 0.0, 3.81], [4.618, 3.079, 3.81], [3.076, 3.096, 4.875], [3.077, 6.169, 4.918], [3.077, 9.219, 4.918], [3.076, -0.021, 4.875], [6.161, 3.094, 4.88], [6.159, 6.168, 4.92], [6.159, 9.22, 4.92], [0.004, -0.02, 4.88], [3.071, 1.537, 5.899], [0.006, 1.537, 5.912], [3.076, 4.629, 5.994], [3.075, 10.758, 5.994], [0.005, 4.628, 5.997], [0.005, 10.759, 5.998], [3.075, 7.694, 6.075], [0.005, 7.693, 6.076], [4.606, 1.535, 6.936], [1.552, 1.536, 6.965], [4.616, 10.78, 7.075], [4.617, 4.605, 7.076], [1.544, 4.622, 7.095], [1.544, 10.763, 7.096], [4.619, 7.693, 7.186], [1.54, 7.692, 7.214], [4.602, 0.056, 8.044], [4.603, 3.014, 8.045], [1.554, 3.043, 8.077], [1.553, 0.029, 8.078], [4.61, 9.296, 8.251], [4.61, 6.089, 8.253], [1.55, 9.283, 8.3], [1.549, 6.1, 8.301], [0.0, 2.732, 9.064], [-0.002, 0.332, 9.068], [3.092, 2.895, 9.168], [3.091, 0.174, 9.17], [6.128, 5.996, 9.361], [6.128, 9.383, 9.361], [3.125, 6.012, 9.468], [3.125, 9.373, 9.468], [5.685, 7.69, 10.988], [3.307, 11.329, 10.996], [3.305, 4.051, 10.997], [3.31, 7.694, 11.06], [5.637, 3.9, 10.984], [5.639, 11.479, 10.99], [1.303, 1.531, 11.552], [1.387, 9.646, 11.842], [1.387, 5.736, 11.842], [4.327, 1.532, 12.064], [4.404, 9.603, 12.52], [4.404, 5.778, 12.52], [2.601, 11.773, 13.148], [2.599, 3.608, 13.148], [2.592, 7.692, 13.327], [0.187, 3.604, 13.176], [0.19, 11.771, 13.184], [0.174, 7.69, 13.301], [2.551, 5.624, 14.444], [2.548, 9.76, 14.447], [2.574, 1.533, 14.21], [0.15, 5.627, 14.484], [0.147, 9.754, 14.489], [0.08, 1.531, 14.277], [4.499, 7.691, 15.336], [4.486, 11.801, 15.228], [4.488, 3.574, 15.223], [1.403, 7.692, 15.898], [1.4, 11.846, 15.794], [1.403, 3.532, 15.789], [3.214, 5.626, 16.684], [3.211, 9.762, 16.695], [3.206, 1.532, 16.584], [5.659, 5.63, 16.758], [5.651, 9.741, 16.764], [5.648, 1.522, 16.676], [3.237, 7.702, 17.889], [3.265, 11.813, 17.806], [3.268, 3.57, 17.79], [5.684, 7.695, 17.953], [5.706, 11.779, 17.894], [5.706, 3.581, 17.879], [1.344, 5.66, 18.756], [1.343, 9.723, 18.775], [1.362, 1.521, 18.681], [4.425, 5.632, 19.309], [4.425, 9.756, 19.36], [4.435, 1.522, 19.262], [2.632, 7.714, 20.229], [2.626, 11.818, 20.104], [2.633, 3.588, 20.074], [0.134, 7.667, 20.249], [0.19, 11.74, 20.181], [0.197, 3.572, 20.142]]}, "structure_relaxed_in_r2scan": {"lattice_angstrom": [[6.157, 0.0, 0.0], [0.0, 12.314, 0.0], [-1.451, -4.271, 37.806]], "species": ["Ni", "Si", "Ni", "Si", "Si", "Ni", "Sc", "Sc", "Sc", "Sc", "Sc", "Sc", "Si", "Ni", "Si", "Si", "C", "Si", "Si", "Si", "Si", "Si", "Si", "Si", "Si", "C", "C", "C", "C", "C", "C", "C", "C", "Si", "Si", "Si", "Si", "Si", "Si", "Si", "Si", "C", "C", "C", "C", "C", "C", "C", "C", "Si", "Si", "Si", "Si", "Si", "Si", "Si", "Si", "C", "C", "C", "C", "C", "C", "C", "C", "Si", "Si", "Si", "Si", "Si", "Si", "Si", "Si", "C", "C", "C", "C", "C", "C", "C", "C", "Si", "Si", "Si", "Si", "Si", "Si", "Si", "Si", "C", "C", "C", "C", "C", "C", "C", "C", "Si", "Si", "Si", "Si", "Si", "Si", "Si", "Si", "C", "C", "C", "C", "C", "C", "C", "C", "Si", "Si", "Si", "Si", "Si", "Si", "Si", "Si", "C", "C", "C", "C", "C", "C", "C", "C", "Si", "Si", "Si", "Si", "Si", "Si", "Si", "Si", "C", "C", "C", "C", "C", "C", "C", "C", "Si", "Si", "Si", "Si", "Si", "Si", "Si", "Si", "C", "C", "C", "C", "C", "C", "C", "C", "Si", "Si", "Si", "Si", "Si", "Si", "Si", "Si", "C", "C", "C", "C", "C", "C", "C", "C", "Si", "Si", "Si", "Si", "Si", "Si", "Si", "Si", "Si", "Ni", "Ni", "Ni", "Si", "Si", "Sc", "Sc", "Sc", "Sc", "Sc", "Sc", "Si", "Si", "Si", "Ni", "Ni", "Ni", "Ni", "Ni", "Ni", "Si", "Si", "Si", "Sc", "Sc", "Sc", "Sc", "Sc", "Sc", "Si", "Si", "Si", "Ni", "Ni", "Ni", "Ni", "Ni", "Ni", "Si", "Si", "Si", "Sc", "Sc", "Sc", "Sc", "Sc", "Sc", "Si", "Si", "Si", "Ni", "Ni", "Ni"], "cartesian_positions_angstrom": [[4.078, 9.887, -16.554], [1.658, 5.778, -16.604], [4.086, 5.835, -16.551], [1.574, 9.875, -16.517], [1.616, 1.668, -16.443], [4.016, 1.786, -16.417], [5.972, 7.658, -15.788], [5.919, 3.824, -15.708], [5.859, 12.025, -15.452], [2.869, 7.843, -15.191], [2.788, 3.843, -15.114], [2.828, 11.813, -15.007], [4.794, 9.606, -14.356], [1.117, 9.665, -14.264], [4.537, 5.852, -14.248], [4.547, 2.053, -14.154], [4.616, 0.28, -13.567], [0.277, 3.047, -12.632], [2.899, 9.345, -12.649], [0.214, 6.142, -12.613], [0.043, 12.267, -12.553], [2.82, 6.139, -12.56], [2.881, 3.015, -12.477], [0.061, 9.275, -12.453], [3.147, 0.062, -12.397], [3.037, 7.741, -11.529], [0.025, 4.591, -11.507], [6.136, 7.685, -11.486], [3.064, 4.607, -11.456], [0.083, 1.521, -11.461], [3.069, 10.795, -11.414], [6.143, 10.795, -11.376], [3.08, 1.557, -11.329], [4.584, 7.696, -10.417], [4.634, 4.615, -10.414], [1.525, 7.713, -10.374], [4.672, 1.558, -10.347], [1.53, 4.604, -10.347], [4.606, 10.781, -10.317], [1.535, 10.795, -10.309], [1.545, 1.536, -10.284], [4.609, 6.158, -9.312], [1.534, 6.166, -9.287], [4.607, 9.218, -9.277], [4.643, 3.098, -9.273], [1.532, 9.235, -9.263], [4.625, 0.016, -9.248], [1.539, 3.087, -9.235], [1.54, 12.315, -9.213], [3.08, 6.157, -8.195], [6.145, 6.166, -8.196], [3.076, 9.228, -8.175], [3.095, 3.087, -8.173], [6.145, 9.229, -8.176], [6.159, 3.093, -8.158], [3.088, 0.01, -8.151], [6.154, 12.315, -8.146], [3.077, 7.69, -7.09], [3.084, 4.626, -7.09], [6.151, 7.693, -7.09], [6.155, 4.634, -7.086], [3.083, 10.77, -7.082], [3.086, 1.55, -7.074], [6.151, 10.767, -7.078], [-0.002, 1.548, -7.072], [1.537, 7.693, -5.996], [1.541, 4.626, -5.996], [4.615, 7.694, -5.993], [4.618, 4.626, -5.991], [1.539, 10.772, -5.992], [1.542, 1.546, -5.987], [4.616, 10.771, -5.985], [4.62, 1.545, -5.982], [1.54, 0.0, -4.904], [1.539, 3.085, -4.903], [1.54, 6.159, -4.903], [1.54, 9.233, -4.905], [4.618, -0.0, -4.9], [4.618, 3.085, -4.901], [4.617, 6.16, -4.9], [4.617, 9.233, -4.901], [3.079, 9.236, -3.81], [3.079, 0.0, -3.81], [3.079, 3.079, -3.81], [3.079, 6.157, -3.81], [6.157, 9.236, -3.81], [6.157, 0.0, -3.81], [6.157, 3.079, -3.81], [0.0, 6.157, -3.81], [3.079, 10.775, -2.721], [3.079, 1.539, -2.721], [3.079, 4.618, -2.721], [3.079, 7.696, -2.721], [6.157, 10.775, -2.721], [6.157, 1.539, -2.721], [6.157, 4.618, -2.721], [0.0, 7.696, -2.721], [4.618, 7.696, -1.633], [4.618, 10.775, -1.633], [4.618, 1.539, -1.633], [4.618, 4.618, -1.633], [1.539, 7.696, -1.633], [1.539, 10.775, -1.633], [1.539, 1.539, -1.633], [1.539, 4.618, -1.633], [4.618, 9.236, -0.544], [4.618, 0.0, -0.544], [4.618, 3.079, -0.544], [4.618, 6.157, -0.544], [1.539, 9.236, -0.544], [1.539, 0.0, -0.544], [1.539, 3.079, -0.544], [1.539, 6.157, -0.544], [0.0, 6.157, 0.544], [0.0, 9.236, 0.544], [0.0, 0.0, 0.544], [0.0, 3.079, 0.544], [3.079, 6.157, 0.544], [3.079, 9.236, 0.544], [3.079, 0.0, 0.544], [3.079, 3.079, 0.544], [0.0, 7.696, 1.633], [0.0, 10.775, 1.633], [0.0, 1.539, 1.633], [0.0, 4.618, 1.633], [3.079, 7.696, 1.633], [3.079, 10.775, 1.633], [3.079, 1.539, 1.633], [3.079, 4.618, 1.633], [1.539, 4.618, 2.721], [1.539, 7.696, 2.721], [1.539, 10.775, 2.721], [1.539, 1.539, 2.721], [4.618, 4.618, 2.721], [4.618, 7.696, 2.721], [4.618, 10.775, 2.721], [4.618, 1.539, 2.721], [1.539, 6.157, 3.81], [1.539, 9.236, 3.81], [1.539, 0.0, 3.81], [1.539, 3.079, 3.81], [4.618, 6.157, 3.81], [4.618, 9.236, 3.81], [4.618, 0.0, 3.81], [4.618, 3.079, 3.81], [3.076, 3.096, 4.881], [3.077, 6.169, 4.927], [3.077, 9.222, 4.927], [3.076, -0.019, 4.881], [6.16, 3.093, 4.886], [6.158, 6.169, 4.929], [6.158, 9.223, 4.929], [0.003, -0.016, 4.886], [3.078, 1.538, 5.899], [0.009, 1.538, 5.914], [3.078, 4.628, 5.996], [3.077, 10.763, 5.996], [0.003, 4.626, 5.998], [0.003, 10.765, 5.999], [3.071, 7.695, 6.076], [-0.001, 7.695, 6.077], [4.61, 1.538, 6.948], [1.558, 1.538, 6.969], [4.615, 10.786, 7.089], [4.615, 4.603, 7.088], [1.544, 4.621, 7.1], [1.545, 10.768, 7.102], [4.61, 7.695, 7.2], [1.535, 7.695, 7.225], [4.609, 0.062, 8.06], [4.61, 3.013, 8.06], [1.567, 3.043, 8.072], [1.567, 0.033, 8.072], [4.596, 9.301, 8.261], [4.597, 6.088, 8.26], [1.547, 9.292, 8.307], [1.547, 6.096, 8.305], [0.021, 2.75, 9.068], [0.02, 0.323, 9.067], [3.088, 2.88, 9.191], [3.087, 0.196, 9.193], [6.117, 6.009, 9.353], [6.117, 9.38, 9.355], [3.11, 6.013, 9.485], [3.111, 9.375, 9.488], [5.684, 7.692, 10.987], [3.322, 11.428, 11.051], [3.322, 3.96, 11.051], [3.325, 7.69, 11.065], [5.634, 3.869, 11.01], [5.634, 11.514, 11.008], [1.308, 1.528, 11.521], [1.404, 9.648, 11.782], [1.402, 5.733, 11.783], [4.318, 1.533, 12.139], [4.392, 9.601, 12.504], [4.392, 5.782, 12.508], [2.567, 11.776, 13.168], [2.57, 3.602, 13.165], [2.561, 7.692, 13.31], [0.188, 3.608, 13.174], [0.183, 11.761, 13.174], [0.154, 7.691, 13.262], [2.549, 5.629, 14.443], [2.549, 9.756, 14.447], [2.568, 1.531, 14.23], [0.174, 5.632, 14.459], [0.171, 9.749, 14.462], [0.116, 1.526, 14.258], [4.497, 7.692, 15.307], [4.492, 11.802, 15.212], [4.501, 3.566, 15.202], [1.404, 7.691, 15.867], [1.411, 11.843, 15.785], [1.419, 3.534, 15.777], [3.238, 5.626, 16.67], [3.239, 9.759, 16.688], [3.241, 1.53, 16.585], [5.659, 5.627, 16.73], [5.655, 9.748, 16.733], [5.666, 1.52, 16.643], [3.221, 7.704, 17.891], [3.244, 11.802, 17.806], [3.269, 3.573, 17.778], [5.662, 7.704, 17.919], [5.684, 11.775, 17.863], [5.691, 3.577, 17.841], [1.339, 5.676, 18.725], [1.343, 9.726, 18.741], [1.362, 1.513, 18.651], [4.418, 5.645, 19.268], [4.422, 9.747, 19.345], [4.434, 1.51, 19.228], [2.601, 7.713, 20.218], [2.597, 11.814, 20.093], [2.618, 3.593, 20.027], [0.155, 7.672, 20.214], [0.153, 11.741, 20.139], [0.211, 3.571, 20.076]]}}], "notes_on_the_results": {"notes": ["the search could add or remove atoms at the chemical potentials given, as if from a reservoir, and the interface energy includes what that gained; had the two crystals been their only source, with pure elements left over, the same cells would give 2.66 J/m², or less if those elements reacted in turn"]}, "run_times": ["structure search with the learned potential PET-MAD (239 atoms): 1,217 s on 16 vCPUs (AMD EPYC).", "r²SCAN relaxation in our DFT code (239 atoms): 378 s on 16 vCPUs (Intel Xeon).", "r²SCAN single point in our DFT code (239 atoms): 1,163 s on 16 vCPUs (Intel Xeon)."]}